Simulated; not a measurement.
{"formula": "Cd3(SeO3)2(SeO4)", "space_group": "P2_1", "property": "Bader charges", "method": {"name": "r²SCAN, with Bader's analysis of the density", "program": "our DFT code", "known_error": "In our tests on over 100 crystals, our DFT code's and VASP's mean charges of an element differed by 0.01 e in the median, and by about 0.3 e at most, in perchlorates, where our DFT code's match a calculation with all the electrons."}, "notes": ["Sites are numbered by element in the order of the structure's list, and are given only where an element's atoms differ by 0.05 e or more.", "A Bader charge is not an oxidation state: in a salt it's usually smaller, and in an alloy it also counts how the atoms share the space.", "Our own script averages the atoms' charges, and gives any maximum of the density on a bond between two like atoms of a non-metal or metalloid to those atoms.", "The remaining notes are on the crystal's structure and ground state.", "The gap in r²SCAN is typically 20 to 30% too narrow, by our tests."], "values": {"mean_charges_e": {"Cd": 1.42, "Se": 2.39, "O": -1.15}, "charges_of_unlike_sites_e": {"Se1": 2.09, "Se2": 2.12, "Se3": 2.97}, "mean_basin_volumes_Å3": {"Cd": 15.2, "Se": 13.0, "O": 14.6}}, "structure": {"cell": {"a": 8.356, "b": 5.381, "c": 10.809, "beta": 108.68}, "sites": [["Cd", "2a", 0.006, 0, 0.3739], ["Cd", "2a", 0.0297, 0.0134, 0.8859], ["Cd", "2a", 0.3631, 0.978, 0.6989], ["Se", "2a", 0.2515, 0.4746, 0.4544], ["Se", "2a", 0.2716, 0.5366, 0.9288], ["Se", "2a", 0.3463, 0.9924, 0.2174], ["O", "2a", 0.0874, 0.3858, 0.3218], ["O", "2a", 0.117, 0.6407, 0.9884], ["O", "2a", 0.1595, 0.7063, 0.5209], ["O", "2a", 0.1596, 0.3269, 0.8123], ["O", "2a", 0.2128, 0.8503, 0.2771], ["O", "2a", 0.2201, 0.2369, 0.5498], ["O", "2a", 0.2503, 0.1548, 0.0868], ["O", "2a", 0.2588, 0.7914, 0.8327], ["O", "2a", 0.4627, 0.1841, 0.3321], ["O", "2a", 0.4713, 0.7843, 0.1829]], "relaxed_in": "r²SCAN", "starting_structure": "a measured one from the Crystallography Open Database"}, "ground_state": {"method": "r²SCAN", "program": "our DFT code", "energy_above_hull_meV_per_atom": 0, "magnetic_order": "none"}, "run_times": {"this_property": ["Our DFT code, r²SCAN single point with Bader charges (32 atoms, 96 k-points): 40 s on 16 vCPUs (AMD EPYC)."]}}